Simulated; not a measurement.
{"formula": "Hf2TaSn", "space_group": "P4/mmm", "property": "Bader charges", "method": {"name": "r²SCAN, with Bader's analysis of the density", "program": "our DFT code", "known_error": "In our tests on over 100 crystals, our DFT code's and VASP's mean charges of an element differed by 0.01 e in the median, and by about 0.3 e at most, in perchlorates, where our DFT code's match a calculation with all the electrons."}, "notes": ["A Bader charge is not an oxidation state: in a salt it's usually smaller, and in an alloy it also counts how the atoms share the space.", "Our own script averages the atoms' charges, and gives any maximum of the density on a bond between two like atoms of a non-metal or metalloid to those atoms.", "Electrons between the atoms, as in an electride, count as an atom's unless the density has a maximum there.", "The values leave out spin–orbit coupling."], "values": {"mean_charges_e": {"Hf": 0.9, "Ta": -0.62, "Sn": -1.19}, "mean_basin_volumes_Å3": {"Hf": 16.9, "Ta": 22.7, "Sn": 26.1}}, "structure": {"cell": {"a": 3.591, "c": 6.397}, "sites": [["Hf", "2g", 0, 0, 0.2403], ["Ta", "1c", 0.5, 0.5, 0], ["Sn", "1d", 0.5, 0.5, 0.5]], "relaxed_in": "r²SCAN", "starting_structure": "a calculated one from the Alexandria database"}, "ground_state": {"method": "r²SCAN", "program": "our DFT code", "energy_above_hull_meV_per_atom": 58, "magnetic_order": "none"}, "run_times": {"this_property": ["Our DFT code, r²SCAN single point with Bader charges (4 atoms, 2,700 k-points): 29 s on 4 vCPUs (AMD EPYC)."]}}